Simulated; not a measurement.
{"formula": "CsGa(SeO3)2", "space_group": "C2/m", "property": "phonon spectrum", "method": {"name": "harmonic phonons by finite displacements in r²SCAN", "program": "Our DFT code for the forces and phonopy 4.13 for the interpolation, with our own scripts for the force constants and sums", "known_error": "In our tests of r²SCAN, 11 of 136 crystals with a measured structure had an imaginary mode, and in 7 crystals whose lowest mode was at 20i to 73i cm⁻¹, VASP's lay within 9 cm⁻¹ of it."}, "notes": ["The LO–TO splitting is from Born charges and ε∞ found by perturbation theory in our DFT code with r²SCAN.", "The zone's boundary is listed only where a wave doubles the cell.", "A negative frequency is an imaginary one.", "Wavevectors q are in the reciprocal axes of the conventional cell.", "The remaining notes are on the crystal's structure and ground state.", "The gap in r²SCAN is typically 20 to 30% too narrow, by our tests."], "caution": "Some of these results are doubtful; see the notes after them.", "values": {"has_imaginary_modes": null, "highest_frequency_cm-1": 855, "optical_frequencies_at_gamma_cm-1": [16, 26, 30, 33, 37, 38, 48, 48, 52, 65, 67, 69, 71, 72, 74, 75, 85, 86, 90, 90, 90, 101, 102, 103, 109, 116, 116, 119, 123, 128, 138, 139, 153, 154, 158, 163, 166, 173, 174, 174, 177, 185, 190, 204, 206, 211, 218, 224, 227, 229, 234, 235, 237, 239, 255, 256, 259, 268, 275, 279, 288, 291, 308, 309, 310, 315, 318, 320, 332, 339, 339, 373, 378, 384, 385, 393, 397, 432, 435, 441, 445, 447, 449, 468, 469, 514, 520, 526, 530, 543, 561, 566, 570, 666, 672, 681, 696, 698, 700, 703, 704, 718, 722, 722, 723, 748, 791, 794, 794, 803, 807, 819, 824, 828, 828, 852, 855], "frequencies_at_zone_boundary_cm-1": {"q = (0, 0, 1/2)": [-7, 15, 18, 18, 26, 34, 36, 37, 44, 45, 46, 53, 55, 63, 72, 72, 72, 77, 78, 79, 84, 89, 90, 94, 96, 103, 103, 114, 117, 117, 118, 123, 124, 138, 144, 153, 156, 161, 166, 167, 168, 172, 172, 175, 183, 194, 198, 211, 212, 218, 223, 226, 229, 235, 236, 238, 242, 254, 259, 267, 270, 274, 281, 292, 307, 309, 310, 315, 320, 320, 332, 339, 339, 341, 374, 377, 384, 389, 393, 395, 432, 435, 441, 446, 447, 449, 468, 470, 520, 520, 529, 530, 543, 561, 567, 570, 666, 672, 682, 697, 697, 700, 703, 712, 718, 722, 738, 741, 781, 792, 794, 797, 803, 807, 822, 825, 828, 829, 855, 855], "q = (1/2, 1/2, 1/2)": [12, 33, 40, 42, 51, 52, 55, 55, 64, 65, 67, 69, 70, 72, 74, 80, 87, 88, 91, 93, 95, 96, 104, 109, 110, 112, 119, 120, 122, 128, 133, 137, 143, 144, 150, 154, 157, 159, 163, 166, 170, 170, 182, 185, 192, 196, 208, 210, 216, 218, 222, 225, 226, 226, 234, 235, 252, 258, 260, 263, 270, 272, 285, 288, 297, 297, 319, 320, 320, 321, 327, 327, 340, 341, 364, 364, 390, 395, 409, 409, 421, 425, 441, 445, 461, 461, 466, 467, 514, 516, 516, 518, 544, 547, 561, 562, 672, 672, 703, 703, 713, 713, 719, 720, 738, 738, 742, 746, 782, 784, 802, 802, 804, 808, 810, 810, 835, 835, 838, 840], "q = (1/2, 1/2, 0)": [12, 34, 39, 41, 50, 53, 55, 57, 62, 65, 67, 68, 71, 72, 76, 79, 84, 87, 92, 94, 97, 100, 100, 102, 113, 114, 115, 122, 123, 125, 138, 139, 146, 147, 149, 150, 153, 155, 163, 165, 170, 170, 183, 186, 193, 196, 209, 209, 216, 218, 220, 221, 226, 227, 235, 239, 255, 257, 262, 265, 266, 270, 285, 287, 297, 298, 318, 318, 321, 322, 327, 329, 340, 340, 364, 364, 390, 395, 409, 410, 422, 424, 441, 446, 461, 461, 466, 466, 514, 515, 516, 517, 544, 547, 561, 562, 671, 672, 703, 704, 712, 713, 719, 720, 738, 739, 744, 745, 782, 784, 802, 802, 805, 808, 810, 810, 835, 836, 838, 840], "q = (1, 0, 0)": [18, 18, 31, 32, 32, 35, 37, 46, 50, 50, 59, 60, 60, 66, 67, 70, 74, 74, 80, 80, 84, 86, 87, 88, 99, 99, 101, 103, 115, 116, 118, 126, 130, 130, 137, 152, 153, 159, 162, 168, 173, 178, 178, 182, 190, 195, 201, 210, 212, 217, 224, 226, 227, 229, 232, 233, 246, 254, 258, 261, 268, 274, 275, 285, 287, 297, 303, 309, 310, 318, 323, 331, 335, 343, 369, 375, 383, 384, 393, 395, 432, 436, 440, 446, 448, 449, 471, 472, 518, 522, 529, 545, 560, 570, 571, 580, 667, 671, 694, 696, 697, 699, 699, 702, 720, 721, 723, 725, 765, 774, 784, 795, 799, 807, 819, 820, 826, 827, 852, 853], "q = (1, 0, 1/2)": [18, 24, 32, 35, 35, 35, 44, 46, 48, 50, 55, 59, 59, 59, 63, 66, 74, 75, 81, 82, 84, 85, 92, 93, 99, 100, 101, 105, 110, 114, 117, 121, 131, 136, 139, 153, 154, 158, 159, 168, 170, 175, 179, 182, 187, 197, 202, 212, 213, 218, 224, 225, 225, 232, 232, 232, 239, 254, 259, 266, 268, 273, 283, 284, 288, 289, 305, 309, 310, 317, 322, 332, 333, 345, 372, 372, 383, 385, 393, 394, 432, 435, 441, 446, 448, 449, 470, 472, 519, 521, 531, 544, 557, 569, 573, 582, 667, 671, 688, 696, 697, 697, 699, 702, 720, 723, 729, 734, 752, 771, 795, 795, 798, 803, 818, 822, 825, 827, 852, 853]}, "dispersion_cm-1": {"(ζ, 0, 0)": {"ζ = 0": [0, 0, 0, 20, 27, 30, 33, 37, 39, 48, 48, 52, 65, 67, 69, 72, 72, "…", 824, 828, 829, 852, 855], "ζ = 1/2*": [14, 19, 28, 29, 33, 35, 36, 39, 45, 50, 51, 54, 59, 64, 66, "…", 822, 827, 828, 852, 854], "ζ = 1": [18, 18, 31, 32, 32, 35, 37, 46, 50, 50, 59, 60, 60, 66, 67, "…", 820, 826, 827, 852, 853]}, "(0, ζ, 0)": {"ζ = 0": [0, 0, 0, 16, 27, 30, 33, 38, 40, 48, 48, 52, 65, 67, 69, 71, 72, "…", 824, 828, 828, 852, 855], "ζ = 1/2*": [12, 33, 38, 42, 49, 53, 55, 57, 61, 64, 67, 68, 69, 72, 80, "…", 810, 835, 835, 839, 841], "ζ = 1": [18, 18, 31, 32, 32, 35, 37, 46, 50, 50, 59, 60, 60, 66, 67, "…", 820, 826, 827, 852, 853]}, "(0, 0, ζ)": {"ζ = 0": [0, 0, 0, 20, 27, 30, 33, 37, 40, 48, 48, 52, 65, 67, 69, 71, 72, "…", 824, 828, 829, 855, 855], "ζ = 1/4*": [-5, 9, 17, 20, 28, 28, 33, 37, 39, 46, 49, 53, 60, 66, 71, "…", 824, 828, 829, 855, 855], "ζ = 1/2": [-7, 15, 18, 18, 26, 34, 36, 37, 44, 45, 46, 53, 55, 63, 72, "…", 825, 828, 829, 855, 855]}}, "density_of_states": {"bin_width_cm-1": 50, "percent_of_modes": [6, 13, 10, 9, 9, 7, 7, 4, 4, 3, 4, 3, 0, 3, 7, 3, 6, 1], "percent_imaginary": "<0.1"}, "mean_frequency_cm-1": null, "zero_point_energy_meV_per_atom": null, "vibrational_entropy_J_per_K_mol_atoms": null, "isochoric_heat_capacity_J_per_K_mol_atoms": null}, "structure": {"cell": {"a": 13.901, "b": 5.495, "c": 18.398, "beta": 107.7}, "sites": [["Cs", "2a", 0, 0, 0], ["Cs", "2d", 0, 0.5, 0.5], ["Cs", "4i", 0.0495, 0, 0.7073], ["Ga", "4i", 0.299, 0, 0.6347], ["Ga", "4i", 0.3433, 0, 0.1279], ["Se", "4i", 0.2061, 0, 0.4543], ["Se", "4i", 0.2359, 0, 0.9445], ["Se", "4i", 0.2418, 0, 0.2666], ["Se", "4i", 0.4454, 0, 0.8196], ["O", "4i", 0.1799, 0, 0.5396], ["O", "4i", 0.346, 0, 0.018], ["O", "4i", 0.3449, 0, 0.2355], ["O", "4i", 0.4207, 0, 0.7229], ["O", "8j", 0.0344, 0.2763, 0.8479], ["O", "8j", 0.1332, 0.242, 0.4109], ["O", "8j", 0.2258, 0.2595, 0.6721], ["O", "8j", 0.2429, 0.26, 0.1076]], "relaxed_in": "r²SCAN", "starting_structure": "a measured one from the Crystallography Open Database"}, "ground_state": {"method": "r²SCAN", "program": "our DFT code", "energy_above_hull_meV_per_atom": 0, "magnetic_order": "none"}, "notes_on_the_results": {"notes": ["The force constants are from frozen waves at 6 distinct wavevectors, on a superlattice that is at least 10 Å across. One more wave was calculated, where the interpolation was imaginary.", "It isn't settled whether any mode is imaginary. The lowest calculated mode is 7i cm⁻¹ at q = (0, 0, 1/2). That mode's stiffness is within the calculation's noise of zero. It has 47% of its kinetic energy on O, 26% on Se, 17% on Cs and 10% on Ga, and moves the atoms mostly along b. O moves furthest.", "The optical frequencies at Γ are without the shift of the longitudinal modes, which takes none above the highest.", "The sums over the modes don't count as values, since they need every mode to be real, which is in doubt. With every imaginary mode taken as a real one of the same size, the sums over the zone give a mean frequency of 340 cm⁻¹, a zero-point energy of 63.3 meV per atom, and at 298 K an entropy of 24.8 and a heat capacity of 19.2 J/(K·mol of atoms). The lowest gap in the spectrum runs from 345 to 362 cm⁻¹.", "The dispersion's lines are in the reciprocal axes of the conventional cell, and run from Γ up to the wave that doubles the primitive cell. A point with * is interpolated, which is least sure for the lowest branches, and can make a real mode imaginary. At ζ = 0 the longitudinal modes have their shift for that direction. Here the interpolation may well make the lowest modes too soft. Only the lowest and the highest modes are listed, and … stands for the rest."]}, "run_times": {"this_property": ["Our DFT code, r²SCAN single point, 383 runs: from 15 s (40 atoms, 40 k-points) to 5.0 min (120 atoms, 15 k-points) on 16 vCPUs, summing to 10 h.", "Our DFT code, r²SCAN DFPT permittivity and Born charges with their ground state (40 atoms, 15 k-points, further k-points of its own for the field's response): 30 s on 16 vCPUs (AMD EPYC).", "phonopy, phonon spectrum and thermal properties from given force constants (40 atoms): 18 s on 4 vCPUs (AMD EPYC).", "phonopy, phonon density of states from given force constants (40 atoms): 14 s on 4 vCPUs (Intel Xeon).", "phonopy, phonon dispersion from given force constants (40 atoms): 3 s on 4 vCPUs (Intel Xeon).", "Together these used 167 vCPU-hours."]}}